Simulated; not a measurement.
{"formula": "Nb2C", "space_group": "P-3m1", "property": "Seebeck coefficient against doping and temperature", "of": {"carriers": "holes"}, "method": {"name": "Boltzmann equation at a constant relaxation time, on r²SCAN's bands with spin–orbit coupling", "program": "The DFT code and BoltzTraP2 26.3.1", "known_error": "In our tests on six undoped semimetals at 300 K, it had the wrong sign in four, and missed the measured coefficients by 9 to 177 μV/K. In later tests with the DFT code on ScAs and WSi₂, whose bands overlap by over 1 eV, it had the right signs, and missed their small coefficients by up to 7 μV/K. Our only test on a doped crystal whose bands overlap by over 0.1 eV in r²SCAN was Cu₃SbSe₄, which is really a semiconductor, and there it missed measured coefficients by up to 340 μV/K."}, "notes": ["BoltzTraP2 interpolated the bands from 650 k-points that symmetry leaves distinct, and misses further points near the edges by about 9 meV.", "Each mass is that of one parabolic band with as many holes and the same conductivity or Seebeck coefficient. Those are of the holes alone, and count the undoped crystal's own among them.", "The values without an axis are for grains of all orientations side by side.", "While one sign of carrier conducts, the coefficient depends on how the relaxation time changes with energy, and not on its length. The second set of values has scattering in proportion to the density of states, which in doped crystals missed measurements by more, nearly always falling short, and sometimes had the wrong sign. Among undoped semimetals it had the measured sign in CoSi, NbP, NbAs, TaAs and ScAs, but on r²SCAN's bands not in Fe₂VAl.", "Doping only moves the Fermi level in the static crystal's bands, which is crude at 10²¹ per cm³. Phonon drag and polarons are left out, and whether the crystal can be so doped or so heated isn't calculated.", "The remaining notes are on the crystal's structure and ground state.", "A real form can lie above another if it is made at high pressure or temperature. DFT can also misrank two forms, as r²SCAN puts rutile above anatase, and hcp Co above bcc."], "caution": "Some of these results are doubtful; see the notes after them.", "values": {"net_doping_per_cm3": [1e+18, 1e+19, 1e+20, 1e+21], "seebeck_coefficient_microvolt_per_K": {"300 K": [-24, -24, -24, -18], "600 K": [-37, -37, -37, -26], "900 K": [-42, -41, -41, -30]}, "seebeck_coefficient_with_scattering_by_density_of_states_microvolt_per_K": {"300 K": [-17, -17, -18, -32], "600 K": [-37, -37, -37, -44], "900 K": [-46, -46, -46, -49]}, "seebeck_coefficient_by_axis_microvolt_per_K": {"a": {"300 K": [-25, -25, -25, -17], "600 K": [-38, -38, -37, -25], "900 K": [-40, -40, -39, -26]}, "c": {"300 K": [-23, -23, -23, -18], "600 K": [-37, -37, -37, -29], "900 K": [-44, -44, -44, -36]}}, "conductivity_over_relaxation_time_1e18_per_ohm_m_s": {"300 K": [180, 180, 180, 150], "600 K": [190, 190, 190, 170], "900 K": [210, 210, 210, 190]}, "conductivity_over_relaxation_time_by_axis_1e18_per_ohm_m_s": {"a": {"300 K": [170, 170, 170, 140], "600 K": [180, 180, 180, 160], "900 K": [200, 200, 200, 190]}, "c": {"300 K": [200, 200, 200, 170], "600 K": [210, 210, 210, 190], "900 K": [230, 230, 220, 210]}}, "undoped_seebeck_coefficient_microvolt_per_K": {"300 K": -24, "600 K": -38, "900 K": -42}, "undoped_seebeck_coefficient_with_scattering_by_density_of_states_microvolt_per_K": {"300 K": -17, "600 K": -37, "900 K": -46}, "undoped_seebeck_coefficient_by_axis_microvolt_per_K": {"a": {"300 K": -25, "600 K": -38, "900 K": -40}, "c": {"300 K": -23, "600 K": -37, "900 K": -44}}, "undoped_conductivity_over_relaxation_time_1e18_per_ohm_m_s": {"300 K": 180, "600 K": 190, "900 K": 210}, "undoped_conductivity_over_relaxation_time_by_axis_1e18_per_ohm_m_s": {"a": {"300 K": 170, "600 K": 180, "900 K": 200}, "c": {"300 K": 200, "600 K": 210, "900 K": 230}}, "undoped_carriers_of_each_sign_per_cm3": {"300 K": 1.3e+21, "600 K": 1.4e+21, "900 K": 1.7e+21}, "fermi_level_below_the_valence_band_top_eV": {"300 K": [0.33, 0.33, 0.34, 0.39], "600 K": [0.33, 0.33, 0.34, 0.38], "900 K": [0.33, 0.33, 0.33, 0.37]}, "conductivity_mass_in_electron_masses": {"300 K": [1.0, 1.0, 1.0, 0.99], "600 K": [0.99, 0.99, 0.99, 0.98], "900 K": [0.98, 0.98, 0.99, 0.99]}, "seebeck_mass_in_electron_masses": {"300 K": [2.1, 2.1, 2.1, 2.7], "600 K": [2.5, 2.5, 2.6, 3.0], "900 K": [2.9, 2.9, 3.0, 3.2]}, "overlap_of_these_bands_eV": 0.58}, "structure": {"cell": {"a": 3.133, "c": 4.983}, "sites": [["Nb", "2d", "1/3", "2/3", 0.2504], ["C", "1a", 0, 0, 0]], "relaxed_in": "r²SCAN", "starting_structure": "a calculated one from the Materials Project"}, "ground_state": {"method": "r²SCAN", "program": "dft", "energy_above_hull_meV_per_atom": 11, "magnetic_order": "none"}, "notes_on_the_results": {"notes": ["The undoped crystal's own electrons and holes change the coefficient by 10 μV/K or more up to 10²¹ per cm³ at 300 K, up to 10²¹ at 600 K and up to 10²¹ at 900 K, and the second set's often at heavier doping and lower temperature too. Those values, of which some even have their sign reversed, hang on the overlap, and on giving electrons and holes the same relaxation time. r²SCAN can close a real gap. HSE06 gives these bands no gap.", "The bands have an overlap of 0.58 eV, against an overlap of 0.69 eV without spin–orbit coupling. A narrow gap or an overlap can change much with the method, and these results with it.", "Within 0.3 eV of their top, the valence bands have maxima at a point near k = (0, 0, 0.06) (2 valleys) and at a point near k = (0.1, 0, 0.08) (6 valleys, 0.13 eV lower). Here k is in the reciprocal axes of the conventional cell. Valleys with a barrier of under 15 meV between them count as one.", "If the real crystal has a gap, even HSE06 may leave it too narrow or closed, since the structure was relaxed without one, which can move the bonds that set it.", "The undoped values hang on the overlap, and the coefficient above all on the assumption that electrons and holes have the same relaxation time.", "No doping that was calculated gives the coefficient the carriers' own sign, so they have no power factor.", "The remaining notes are on the crystal's structure and ground state.", "The crystal lies 11 meV per atom above another structure of this formula, one from the Materials Project in space group Pnma."]}, "run_times": {"this_property": ["r²SCAN+SOC single point with band energies, 3 runs (3 atoms, 1,521 k-points): from 7 s (bands at 119 k-points) to 9 s (bands at 267 k-points) on 16 vCPUs (AMD EPYC), summing to 25 s.", "BoltzTraP2, band interpolation and Boltzmann transport (3 atoms, 6 bands, 650 irreducible k-points): 18 s on 4 vCPUs (AMD EPYC).", "BoltzTraP2, band interpolation and search for valleys (3 atoms, 6 bands, 650 irreducible k-points): 15 s on 4 vCPUs (AMD EPYC).", "Together these used 8.9 vCPU-minutes."]}}